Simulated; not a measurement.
{"formula": "YZn5Ga2", "space_group": "Immm", "property": "Bader charges", "method": {"name": "r²SCAN, with Bader's analysis of the density", "program": "our DFT code", "known_error": "In our tests on over 100 crystals, our DFT code's and VASP's mean charges of an element differed by 0.01 e in the median, and by about 0.3 e at most, in perchlorates, where our DFT code's match a calculation with all the electrons."}, "notes": ["A Bader charge is not an oxidation state: in a salt it's usually smaller, and in an alloy it also counts how the atoms share the space.", "Our own script averages the atoms' charges, and gives any maximum of the density on a bond between two like atoms of a non-metal or metalloid to those atoms.", "Electrons between the atoms, as in an electride, count as an atom's unless the density has a maximum there."], "structure": {"cell": {"a": 3.958, "b": 7.093, "c": 9.625}, "sites": [["Y", "2a", 0, 0, 0], ["Zn", "2d", 0.5, 0, 0.5], ["Zn", "8l", 0, 0.1828, 0.3639], ["Ga", "4j", 0.5, 0, 0.2417]], "relaxed_in": "r²SCAN", "starting_structure": "a calculated one from the Alexandria database"}, "values": {"mean_charges_e": {"Y": 1.66, "Zn": -0.12, "Ga": -0.52}, "mean_basin_volumes_Å3": {"Y": 17.2, "Zn": 16.1, "Ga": 18.8}}, "ground_state": {"method": "r²SCAN", "program": "our DFT code", "energy_above_hull_meV_per_atom": 63, "magnetic_order": "none"}, "run_times": {"this_property": ["Our DFT code, r²SCAN single point with Bader charges (8 atoms, 675 k-points): 32 s on 4 vCPUs (AMD EPYC)."]}}